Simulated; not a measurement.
{"formula": "Ag2ZnSnTe3S", "space_group": "Cm", "property": "surface energy and work function", "of": {"face": "(0 0 1)", "terminations": ["half a plane of Ag, with 2 Te at 1.78 Å beneath it as cut", "half a plane of Ag, with Te at 1.37 Å beneath it as cut"]}, "method": {"name": "r²SCAN+rVV10 on a slab", "program": "dft", "known_error": "In our r²SCAN tests, work functions were 0.2 eV too low on average and up to 0.7 (37 faces of 16 crystals), and five elements' mean surface energies within 21% of measurement; compounds' are untested."}, "notes": ["The surface stress is rough: in our test on one face of a metal, it went from 0.8 to 1.9 N/m with the mesh and the thickness.", "The cut leaves half of one plane on each side, and a face that ends in a whole plane can have very different values.", "The cut breaks 8.2 Ag–Te (2.77 Å) and 2.7 Ag–S (2.50 Å) bonds per nm², for the two new faces together.", "The slab's two sides differ, so its energy and stress are their means, and any pair of numbers is in the order of the terminations.", "The slab is bare and stoichiometric. A learned potential (PET-OMat) chose its cut and starting positions, from which r²SCAN+rVV10 relaxed it, with its middle held. A reconstruction may have been missed, and no other thickness was tried.", "The values leave out spin–orbit coupling.", "The remaining notes are on the crystal's structure and ground state.", "r²SCAN+rVV10 puts Cu's and Ag's filled d levels too high, so such a compound's gap is typically 0.6 to 1.1 eV too narrow, and can close."], "caution": "Some of these results are doubtful; see the notes after them.", "structure": {"cell": {"a": 8.418, "b": 8.656, "c": 7.628, "beta": 123.26}, "sites": [["Ag", "4b", 0, 0.2216, 0], ["Zn", "2a", 0.4659, 0, 0.4602], ["Sn", "2a", 0.9992, 0, 0.4731], ["Te", "2a", 0.6027, 0, 0.2151], ["Te", "4b", 0.1098, 0.262, 0.721], ["S", "2a", 0.1317, 0, 0.2521]], "relaxed_in": "r²SCAN+rVV10", "starting_structure": "a calculated one from the Open Quantum Materials Database", "slab": {"atoms": 16, "thickness_A": 12.8, "surface_cell": {"a": 6.04, "b": 6.04, "gamma": 91.6}}}, "values": {"mean_surface_energy_J_per_m2": 0.4, "work_function_eV": null, "mean_tensile_surface_stress_averaged_over_directions_N_per_m": -0.1, "outer_atoms_move_out_from_slab_middle_A": [{"Ag": -1.25}, {"Ag": -1.18}]}, "ground_state": {"method": "r²SCAN+rVV10", "program": "dft", "energy_above_hull_meV_per_atom": 100, "magnetic_order": "none"}, "notes_on_the_results": {"notes": ["The crystal has next to no gap, but the slab has one of 0.37 eV, and its Fermi level is taken at the middle of that. So its levels are unreliable, and aren't given as values.", "Relaxing moves Ag atoms by up to 1.3 Å, so the values are of a face that has rearranged, and may no longer end as it was cut.", "The atoms of so soft a crystal can stay where the learned potential left them, with forces under the limit, so the outer atoms' moves are unsure."]}, "run_times": {"this_property": ["The learned potential PET-OMat, first guess at the structure, which DFT may not use (8 atoms): 12 s on 4 vCPUs (Intel Xeon).", "The learned potential PET-OMat, screening and relaxations of candidate slabs, 3 runs (at most 112 atoms): from 49 s (1 face) to 5.3 min (13 faces) on 16 vCPUs (AMD EPYC), summing to 7.3 min.", "r²SCAN+rVV10 relaxation in a fixed cell, 3 runs (cell with vacuum): from 5 s (16 atoms, 36 k-points, 5 steps) to 14 s (48 atoms, 20 k-points, 11 steps) on one H100 GPU, summing to 26 s.", "r²SCAN+rVV10 relaxation in a fixed cell, 2 runs (48 atoms, cell with vacuum): 6.6 min (15 k-points, 9 steps) and 8.6 min (20 k-points, 14 steps) on 16 vCPUs (Intel Xeon).", "r²SCAN+rVV10 single point, 2 runs: 73 s (8 atoms, 891 k-points) and 2.1 min (16 atoms, 81 k-points, cell with vacuum) on 4 vCPUs.", "r²SCAN+rVV10 single point, 5 runs: from 93 s (16 atoms, 480 k-points) to 3.5 min (48 atoms, 32 k-points, cell with vacuum) on 16 vCPUs, summing to 12 min.", "r²SCAN+rVV10 single point, 2 runs: 5 s (8 atoms, 960 k-points) and 8 s (16 atoms, 480 k-points) on one H100 GPU.", "r²SCAN+rVV10 single point with band energies (16 atoms, 81 k-points, bands at 20 k-points, cell with vacuum): 1.9 min on 4 vCPUs (AMD EPYC 9R45).", "r²SCAN+rVV10 single point with band energies (48 atoms, 40 k-points, bands at 17 k-points, cell with vacuum): 5.9 min on 16 vCPUs (Intel Xeon).", "Together these used 11 vCPU-hours and 39 s of an H100.", "These runs were for 5 cuts of its faces together."]}}